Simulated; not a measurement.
{"formula": "Ca3Cu2Al3", "space_group": "Pnma", "property": "Bader charges", "method": {"name": "r²SCAN, with Bader's analysis of the density", "program": "our DFT code", "known_error": "In our tests on over 100 crystals, our DFT code's and VASP's mean charges of an element differed by 0.01 e in the median, and by about 0.3 e at most, in perchlorates, where our DFT code's match a calculation with all the electrons."}, "notes": ["Sites are numbered by element in the order of the structure's list, and are given only where an element's atoms differ by 0.05 e or more.", "A Bader charge is not an oxidation state: in a salt it's usually smaller, and in an alloy it also counts how the atoms share the space.", "Our own script averages the atoms' charges, and gives any maximum of the density on a bond between two like atoms of a non-metal or metalloid to those atoms.", "Electrons between the atoms, as in an electride, count as an atom's unless the density has a maximum there."], "values": {"mean_charges_e": {"Ca": 1.32, "Cu": -1.8, "Al": -0.12}, "charges_of_unlike_sites_e": {"Al1": -0.74, "Al2": 0.19}, "mean_basin_volumes_Å3": {"Ca": 15.1, "Cu": 28.1, "Al": 25.0}}, "structure": {"cell": {"a": 7.984, "b": 15.278, "c": 5.792}, "sites": [["Ca", "4c", 0.1876, 0.25, 0.1113], ["Ca", "8d", 0.0375, 0.1094, 0.6144], ["Cu", "8d", 0.1144, 0.6034, 0.886], ["Al", "4c", 0.3395, 0.25, 0.5913], ["Al", "8d", 0.1737, 0.036, 0.1122]], "relaxed_in": "r²SCAN", "starting_structure": "a calculated one from the Alexandria database"}, "ground_state": {"method": "r²SCAN", "program": "our DFT code", "energy_above_hull_meV_per_atom": 63, "magnetic_order": "none"}, "run_times": {"this_property": ["Our DFT code, r²SCAN single point with Bader charges (32 atoms, 140 k-points): 51 s on 16 vCPUs (Intel Xeon)."]}}